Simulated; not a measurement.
{"step": "HCHO* → HCO* + H*", "covered_by": "dmpd*, 2 in the cell, or 1.3 a nm²", "abbreviations": {"dmpd": "2,4-dimethylpentadienyl, C7H11"}, "face": "Ru(0001)", "about": "Part of a network of reactions for the thermal atomic layer deposition of Ru on itself. The slab was cut from the crystal at rev-vdW-DF2's lattice (a = 2.711, c = 4.276 Å), and is 6.4 Å thick, with its lowest 50% of atoms held. In rev-vdW-DF2's tests of this slab with Cl, CO and an adatom, a finer k-mesh than the energies' moved an energy of adsorption by up to 0.01 eV (0.5%), a wider cell (where the site was the same) by 0.01 eV (0.6%), and more held layers by 0.07 eV (3.3%), where the percentages are of those energies' mean size.", "method": "Plane-wave PAW DFT in our DFT code. rev-vdW-DF2 made the structures and vibrations, from starts that learned potentials proposed, and r²SCAN+rVV10, optB88-vdW and RPBE are single points on those structures. optB88-vdW is close kin to rev-vdW-DF2, so their agreement shows little. RPBE has no dispersion, so it binds large fragments too weakly, to the slab and to each other. A star marks what is adsorbed. Energies are electronic, with no zero-point energy unless they say so. PET-MAD ran with D3 dispersion. The slab is Ru100, with its lowest 50 atoms held, in a cell of 1.59 nm² by 25 Å, with a dipole correction. Its k-mesh is 2×2 shifted for structures and 3×3 shifted for energies, which are extrapolated from a Gaussian smearing of 0.2 eV. Each energy had a search for lower electronic states. rev-vdW-DF2's also tested for a magnet, and the other methods have spin only where it found one. In a bond or a structure the slab's atoms are marked (s) and the layer's (l), and z is from the slab's highest atom under the layer alone. Atoms count as bonded within 1.22 times the sum of their covalent radii plus 0.1 Å, and hollows of different stacking aren't told apart. Wavenumbers are with the slab held still, so by the reduced mass the stretch of a bond to one of its atoms is too low, by up to about half where that atom is much the lighter. The layer is held still too, so the stretch of a heavy atom's bond to one of its light atoms can be several times too low. The layer's copies are spectators, and whatever the equation names is added to them. Every structure has that same count, which stay whole on the slab but are arranged anew, and its energy is taken against the layer alone, as its own search arranged it, which needn't be the lowest way. What is added can squeeze the spectators into the rest of a small cell, which can cost more than on a wide face at this coverage. Only a metal atom that is added, bare or in a complex, may bond to spectators, and not if one of its ligands is their like. Any other bond to one counts as another species, and so as another step. Whether such a layer would form, or last at a process's temperature, isn't tested here. Each reactant and product is at its lowest found, in a cell of its own with the whole layer.", "the_layer_alone_in_rev-vdW-DF2": {"copies_by_their_bonds": {"C to 1 Ru (×3); C to 3 Ru (×2); H to 1 Ru": 2}}, "search": "The learned potential PET-MAD began 18 scans and 40 guesses with the bonds half made, tried tops in 64 further arrangements of the spectators, and refined the lowest. DFT tried 3 of its lowest paths, and a lower one may exist. Moves between sites, of the spectators too, are taken to be faster than the step.", "known_errors": ["Against 15 barriers of small molecules on Ru, Rh, Ir and NiAl, derived from measurements (three are those of functionals that match molecular beams, one of them RPBE), the mean absolute error was 0.41 eV (46% of the mean size) in rev-vdW-DF2, 0.50 (55%) in r²SCAN+rVV10, 0.35 (39%) in optB88-vdW and 0.16 (18%) in RPBE. On average rev-vdW-DF2 put the 7 from the gas 0.56 eV (77%) too low, the 5 splittings on the surface 0.29 eV (31%) too low and the 3 recombinations 0.28 eV (22%) too high. In rev-vdW-DF2, 29 differences between them of over 0.2 eV (0.87 on average) were 58% off, and 86% had the right sign. So rev-vdW-DF2 missed our pass mark (0.2 eV and 25%, with differences under 50% off and 85% right in sign). RPBE met it. Trends between faces are barely tested. No measured case had a halogen, a precursor or a large ligand, or was on Mo or a silicide.", "That check is of clean faces. Among spectators only two values were checked, water's binding among O on Ru and CO's barrier to burning among O on Rh (with 0.44 of a layer, against the measured 0.5), and the mean absolute error was 0.18 eV (20% of the mean size) in rev-vdW-DF2, 0.33 (37%) in r²SCAN+rVV10, 0.18 (21%) in optB88-vdW and 0.27 (30%) in RPBE. These are too few for a pass.", "A lower arrangement may exist. A fragment that is no step's reactant has seldom had such a start.", "Of 161 random states and tops on covered faces, a search twice as long from another seed found one lower by over 0.1 eV for 29 (18%), by 1.12 eV at most, and only a higher one for 25. It found one for 1 of the 2 that had none.", "In 14 random cases with no spin in the narrower cells, VASP's r²SCAN+rVV10 gave the saddles' heights over their two ends within 0.008 eV of this program's on average (1.0% of their mean size), and 0.04 eV at worst."], "outcome": "The top is a saddle that was converged on DFT's forces, with a negative curvature along its mode. DFT relaxations from its two sides gave the structures before and after it. Those could stop at 0.05 eV/Å, so either may be a shelf and no true minimum.", "top_above_the_reactants_eV": {"covered": {"rev-vdW-DF2": 0.31, "r²SCAN+rVV10": 0.27, "optB88-vdW": 0.42, "RPBE": 0.26, "range": "0.16 eV, 51% of their mean size (0.15 eV without RPBE)"}, "clean": {"rev-vdW-DF2": 0.13, "r²SCAN+rVV10": 0.1, "optB88-vdW": 0.21, "RPBE": 0.14}}, "top_above_the_free_molecule_eV": {"covered": {"rev-vdW-DF2": -1.18, "r²SCAN+rVV10": -1.41, "optB88-vdW": -1.07, "RPBE": -0.35, "range": "1.06 eV, 106% of their mean size (0.34 eV without RPBE)", "signs": "agree"}, "clean": {"rev-vdW-DF2": -1.27, "r²SCAN+rVV10": -1.51, "optB88-vdW": -1.15, "RPBE": -0.45}}, "top_above_the_products_eV": {"covered": {"rev-vdW-DF2": 0.64, "r²SCAN+rVV10": 0.64, "optB88-vdW": 0.69, "RPBE": 0.68, "range": "0.05 eV, 8% of their mean size (0.05 eV without RPBE)"}}, "reaction_energy_eV": {"covered": {"rev-vdW-DF2": -0.33, "r²SCAN+rVV10": -0.38, "optB88-vdW": -0.27, "RPBE": -0.42, "range": "0.15 eV, 43% of their mean size (0.11 eV without RPBE)", "signs": "agree"}}, "rise_of_the_top_from_the_clean_face_eV": {"rev-vdW-DF2": 0.09, "r²SCAN+rVV10": 0.09, "optB88-vdW": 0.08, "RPBE": 0.1, "range": "0.02 eV, of values near zero (0.01 eV without RPBE)", "signs": "agree"}, "rates": {"about": "By transition-state theory, at kT/h over the highest in free energy of the top and the two sides, with no tunnelling, diffusion or count of equivalent paths. Where two fragments meet, a constant is per site, and is to be multiplied by both coverages. The adsorbate's atoms vibrate harmonically on a rigid slab, with imaginary modes and those under 50 cm⁻¹ raised to that, which understates the entropy of what is loosely bound. They leave out the layer's own vibrations and the entropy of its arrangements.", "°C": [200, 300, 400], "forward": {"rev-vdW-DF2_zero_point_change_to_the_top_eV": -0.15, "rev-vdW-DF2_prefactor_over_the_top_at_300_°C_per_s": "1.3e+13", "log10_rate_constant_per_s": {"rev-vdW-DF2": [11.4, 11.7, 12.0], "r²SCAN+rVV10": [11.8, 12.1, 12.3], "optB88-vdW": [10.2, 10.8, 11.2], "RPBE": [11.9, 12.2, 12.4], "range": [1.7, 1.4, 1.2], "range_without_RPBE": [1.6, 1.3, 1.1]}}, "backward": {"rev-vdW-DF2_zero_point_change_to_the_top_eV": -0.01, "rev-vdW-DF2_prefactor_over_the_top_at_300_°C_per_s": "5.1e+12", "log10_rate_constant_per_s": {"rev-vdW-DF2": [5.9, 7.1, 8.0], "r²SCAN+rVV10": [5.9, 7.1, 8.0], "optB88-vdW": [5.4, 6.7, 7.6], "RPBE": [5.5, 6.8, 7.7], "range": [0.5, 0.4, 0.4], "range_without_RPBE": [0.5, 0.4, 0.4]}}, "from_the_gas": {"about": "Of an ideal gas that is trapped at every collision, and then either leaves or takes this step, on 15 sites a nm². It assumes a free way to where the path begins, which may be a ready hole in the layer, so the real chance may be orders of magnitude lower.", "collisions_per_site_and_s_at_10_Pa": [15000.0, 13000.0, 12000.0], "log10_chance_per_collision_if_the_way_in_is_free": {"rev-vdW-DF2": [0.0, 0.0, 0.0], "r²SCAN+rVV10": [0.0, 0.0, 0.0], "optB88-vdW": [0.0, 0.0, 0.0], "RPBE": [-0.1, -0.5, -0.8], "range": [0.1, 0.5, 0.8], "range_without_RPBE": [0.0, 0.0, 0.0]}}}, "in_rev-vdW-DF2": {"apart": {"HCHO*": "C to 1 Ru; O to 2 Ru", "HCO*": "C to 1 Ru; O to 1 Ru", "H*": "H to 3 Ru"}, "along_the_path": {"before": {"eV_against_the_top_on_the_structures_mesh": -0.09, "parting_C1–H3_Å": 1.21, "bonded": "C to 2 Ru; H to 1 Ru; O to 1 Ru"}, "top": {"eV_against_the_top_on_the_structures_mesh": 0.0, "parting_C1–H3_Å": 1.54, "bonded": "C to 2 Ru; H to 1 Ru; O to 1 Ru"}, "after": {"eV_against_the_top_on_the_structures_mesh": -0.55, "parting_C1–H3_Å": 2.97, "bonded": "C to 2 Ru; H to 3 Ru; O to 1 Ru"}}, "at_the_top": {"bonds_to_the_slab_Å": {"C1–Ru(s)": [2.16, 2.19], "H3–Ru(s)": [1.68], "O4–Ru(s)": [2.07]}, "own_bonds_Å": {"C1–H2": 1.11, "C1–O4": 1.33}, "bader_charge_e": -0.66, "bader_charges_e": {"C1": 0.39, "H2": 0.05, "H3": -0.08, "O4": -1.02}, "work_function_eV": {"the_layer_alone": 3.85, "with_it": 3.83}, "wavenumbers_cm-1": "687i 145 187 268 364 482 589 886 1122 1201 1804 2875", "to_the_nearest_spectators_Å": ["H3–H(l) 2.92", "O4–H(l) 3.62"], "structure_Å": "C1 0.00 0.00 1.58; H2 -0.23 -0.67 2.43; H3 1.48 -0.43 1.61; O4 -0.11 1.29 1.85; Ru(s) -1.33 -0.46 -0.06; Ru(s) 1.38 -0.43 -0.07; Ru(s) 0.03 1.98 -0.10; H(l) 4.13 0.19 2.68; H(l) -1.60 4.59 1.81"}}, "notes": ["Some of the clean face's values are from a cell of another width."], "doubts": ["The barrier to getting through the layer from the gas has no estimate here, and may be what limits this step.", "Some of these results are doubtful; see the notes after them."], "notes_on_the_results": {"doubts": ["In rev-vdW-DF2 3 of 4 starts of HCO* didn't stay as they were. The lowest of those became CO* + H*, 1.03 eV below the given state, which may be short-lived."]}, "run_times": ["a search for a fragment's layers with the learned potential PET-MAD (244 atoms): 5,777 s on 16 vCPUs (AMD EPYC).", "anneals by molecular dynamics, and relaxations with a learned potential, and not DFT (136 atoms): 109 s on one shared H100.", "relaxations with a learned potential, and not DFT (136 atoms): 1 s on one shared H100.", "rev-vdW-DF2 relaxation of a slab in our DFT code, 4 runs (136 atoms): 282 to 364 s each on 16 vCPUs (AMD EPYC).", "rev-vdW-DF2 single point on a slab in our DFT code, with a search for lower electronic states, 4 runs (136 to 140 atoms): 92 to 1,024 s each on 16 vCPUs (AMD EPYC).", "a search for a fragment's poses with the learned potential PET-MAD (104 atoms): 192 s on 16 vCPUs (AMD EPYC).", "a search for a step's saddles with the learned potential PET-MAD, 2 runs (104 to 140 atoms): 1,476 to 1,720 s each on 16 vCPUs (Intel Xeon).", "a search for a fragment's poses among spectators with the learned potential PET-MAD (140 atoms): 450 s on 16 vCPUs (Intel Xeon).", "rev-vdW-DF2 search for a saddle and its ends in our DFT code, with the learned potential PET-MAD choosing the steps (140 atoms): 3,187 s on 16 vCPUs (Intel Xeon).", "r²SCAN+rVV10 single point on a slab in our DFT code, with a search for lower electronic states, 2 runs (136 to 140 atoms): 489 to 504 s each on 16 vCPUs (AMD EPYC).", "optB88-vdW single point on a slab in our DFT code, with a search for lower electronic states, 2 runs (136 to 140 atoms): 145 to 591 s each on 16 vCPUs (AMD EPYC, Intel Xeon).", "RPBE single point on a slab in our DFT code, with a search for lower electronic states, 2 runs (136 to 140 atoms): 117 to 389 s each on 16 vCPUs (AMD EPYC).", "rev-vdW-DF2 force constants of an adsorbate by finite differences in our DFT code (140 atoms): 932 s on 16 vCPUs (AMD EPYC)."]}